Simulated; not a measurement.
{"material": "Rh(001) on HfO₂(001) (baddeleyite structure)", "family": "metal films on oxides and halides", "design": {"metal": "Rh(001)", "substrate": "HfO2(001)"}, "interface": "Rh(001) on HfO₂(001) (baddeleyite structure)", "metal_structure": "fcc", "model": "A clean film on a clean face, at 0 K. It is strained to a common cell with at least six of its atoms to a layer, and never to a smaller one or a multiple of that, even where the two lattices match, so it usually meets the face at many different sites. The work of adhesion is the work to part them, or twice the metal's surface energy if that is less. The contact angle follows from it by the Young–Dupré equation.", "method": "r²SCAN+rVV10 with PAW at 450 eV, in the DFT code. The learned potential PET-MAD searched for the face's reconstruction and the film's placing, and DFT relaxed the lowest that it found, with the ceramic's lower half held and the film's outer layers rigid. There is no dipole correction. Each material's crystal and surface energy, and an insulator's band edges, were calculated once beforehand, and aren't among this design's timed runs.", "check_against_measurements": {"summary": "The work of adhesion was compared with published wetting, mostly read at second hand (Harding 1970, Ogino 1973, Li 1992, Gladkikh 2015, and others). Nearly all is of liquid drops, whose works were divided by 0.78, the median ratio of the liquids' measured tensions to the calculated surface energies. On 46 pairs, changes were 0.73 J/m² off, against 0.84 for predicting none, but changes of substrate alone were no better than predicting none, and Fe, Co and Ni on silica came out about 1 J/m² too low. So the least change is supported only for a change of metal. A single contact angle, fitted to all pairs, does better, at 0.60. Pairs that reacted in the laboratory were left out, though some are allowed here, such as Ti on MgO. The angle was not scored, and the height and the barrier are unchecked. Three pairs that were found later, on Y₂O₃ and BaTiO₃, were missed by 0.4 to 0.6 J/m², and leave those figures nearly as they are. Only 16 of the listed crystals were compared, so the rest are unchecked, as are films of Sb, Bi and compounds.", "properties": {"work of adhesion": {"bar": "missed, with an error in a change of 0.73 J/m² where at most 0.45 was allowed, and 73% of signs right where 80% were needed", "least_change_taken_as_resolved": "0.8 J/m²"}}, "failed": {"a work of adhesion's change between two substrates": "an error in a change of 0.68 J/m², against a bar of 0.45 and 0.60 for predicting no change"}}, "work_of_adhesion_J_per_m2": 1.75, "work_to_part_J_per_m2": 1.75, "work_to_part_before_sides_relax_J_per_m2": 2.18, "work_to_part_by_PET_MAD_J_per_m2": 1.13, "given_back_as_sides_relax_J_per_m2": {"film": 0.19, "ceramic": 0.24}, "contact_angle_degrees": 116, "metal_surface_energy_J_per_m2": 3.08, "ceramic_surface_energy_mean_of_both_faces_J_per_m2": 2.01, "first_layer_above_highest_ceramic_atom_angstrom": 1.6, "first_layer_to_nearest_ceramic_atom": {"Rh–O": {"least_angstrom": 1.97, "mean_angstrom": 2.38, "film_atoms": 15, "film_atoms_near_the_least": 9, "near_means_within_angstrom": 0.35}, "Rh–Hf": {"least_angstrom": 2.68, "mean_angstrom": 3.08, "film_atoms": 15, "film_atoms_near_the_least": 7, "near_means_within_angstrom": 0.35}}, "in_the_top_angstrom_of_a_cell_of_the_bare_face": "2 O and 1 Hf", "area_angstrom2": 105.6, "film_principal_strains": [0.0475, -0.0634], "angle_as_laid_between_film_shortest_in_plane_bond_and_face_shortest_repeat_degrees": 14.3, "k_mesh": [3, 3, 1], "electron_barrier_with_HSE06_edges_eV": 2.22, "ceramic_HSE06_gap_on_its_mesh_eV": 5.71, "barrier_range_over_the_middle_atoms_eV": 0.58, "barrier_definition": "The bulk's HSE06 conduction edge, lined up on the electrostatic potential at the slab's middle atoms, less the slab's r²SCAN+rVV10 Fermi level. The range is the span of those atoms' line-ups. That span is between single sites of a thin, relaxed slab, and isn't the mean's error. In 173 test designs the innermost atoms alone moved the mean by at most about 0.25 eV.", "bulk_HSE06_and_r2SCAN_edges_seconds_on_16_CPUs": 60, "crystals": ["HfO₂ is indexed in P21/c, with a = 5.092 Å, b = 5.184 Å, c = 5.259 Å, β = 99.3°, as DFT relaxed it."], "structure_relaxed_by_PET_MAD": {"cell_angstrom": [[0.0, 10.368, 0.0], [-10.185, -5.184, 0.0], [0.0, 0.0, 28.485]], "elements": ["O", "O", "O", "O", "O", "O", "O", "O", "Hf", "Hf", "Hf", "Hf", "Hf", "Hf", "Hf", "Hf", "O", "O", "O", "O", "O", "O", "O", "O", "O", "O", "O", "O", "O", "O", "O", "O", "Hf", "Hf", "Hf", "Hf", "Hf", "Hf", "Hf", "Hf", "O", "O", "O", "O", "O", "O", "O", "O", "O", "O", "O", "O", "O", "O", "O", "O", "Hf", "Hf", "Hf", "Hf", "Hf", "Hf", "Hf", "Hf", "O", "O", "O", "O", "O", "O", "O", "O", "O", "O", "O", "O", "O", "O", "O", "O", "Hf", "Hf", "Hf", "Hf", "Hf", "Hf", "Hf", "Hf", "O", "O", "O", "O", "O", "O", "O", "O", "Rh", "Rh", "Rh", "Rh", "Rh", "Rh", "Rh", "Rh", "Rh", "Rh", "Rh", "Rh", "Rh", "Rh", "Rh", "Rh", "Rh", "Rh", "Rh", "Rh", "Rh", "Rh", "Rh", "Rh", "Rh", "Rh", "Rh", "Rh", "Rh", "Rh", "Rh", "Rh", "Rh", "Rh", "Rh", "Rh", "Rh", "Rh", "Rh", "Rh", "Rh", "Rh", "Rh", "Rh", "Rh", "Rh", "Rh", "Rh", "Rh", "Rh", "Rh", "Rh", "Rh", "Rh", "Rh", "Rh", "Rh", "Rh", "Rh", "Rh"], "positions_angstrom": [[-3.605, 1.514, 5.5], [-3.605, 6.698, 5.5], [-8.697, -3.67, 5.5], [-8.697, 1.514, 5.5], [-1.298, 4.166, 5.854], [-1.298, 9.35, 5.854], [-6.39, -1.018, 5.854], [-6.39, 4.166, 5.854], [-4.824, 0.239, 6.414], [-4.824, 5.422, 6.414], [-9.917, -4.945, 6.414], [-9.917, 0.239, 6.414], [-2.47, 2.762, 6.657], [-2.47, 7.946, 6.657], [-7.562, -2.421, 6.657], [-7.562, 2.762, 6.657], [-0.964, 1.546, 7.155], [-0.964, 6.73, 7.155], [-6.056, 6.73, 7.155], [-6.056, 1.546, 7.155], [-4.054, 3.871, 7.583], [-4.054, -1.313, 7.583], [-9.146, -1.313, 7.583], [-9.146, 3.871, 7.583], [-3.684, 1.202, 8.057], [-3.684, 6.386, 8.057], [-8.776, -3.982, 8.057], [-8.776, 1.202, 8.057], [-1.736, 3.508, 8.587], [-1.736, 8.692, 8.587], [-6.828, -1.676, 8.587], [-6.828, 3.508, 8.587], [-0.063, 2.372, 8.974], [-0.063, 7.555, 8.974], [-5.155, 7.555, 8.974], [-5.155, 2.372, 8.974], [-2.92, 4.947, 9.362], [-2.92, -0.236, 9.362], [-8.012, -0.236, 9.362], [-8.012, 4.947, 9.362], [-1.264, 0.927, 9.732], [-1.264, 6.111, 9.732], [-6.357, 6.111, 9.732], [-6.357, 0.927, 9.732], [-4.505, 3.844, 10.377], [-4.505, -1.34, 10.377], [-9.597, -1.34, 10.377], [-9.597, 3.844, 10.377], [-4.027, 1.326, 10.678], [-4.029, 6.508, 10.701], [-9.121, -3.863, 10.691], [-9.133, 1.319, 10.721], [-2.152, 4.246, 11.222], [-2.149, -0.951, 11.238], [-7.245, -0.948, 11.25], [-7.253, 4.238, 11.249], [-0.503, 0.219, 11.605], [-0.509, 5.385, 11.616], [-5.59, 5.391, 11.604], [-5.594, 0.228, 11.604], [-3.371, 2.824, 11.997], [-3.374, 8.01, 12.016], [-8.461, -2.37, 12.004], [-8.459, 2.815, 12.026], [-1.67, 1.689, 12.372], [-1.692, 6.816, 12.456], [-6.798, 6.806, 12.43], [-6.804, 1.648, 12.412], [-4.873, 3.955, 12.941], [-4.876, -1.223, 12.942], [-9.947, -1.24, 12.945], [-9.98, 3.945, 12.986], [-4.44, 1.322, 13.344], [-4.441, 6.483, 13.41], [-9.52, -3.895, 13.4], [-9.506, 1.308, 13.505], [-2.466, 3.684, 13.825], [-2.496, 8.82, 13.854], [-7.625, -1.654, 13.907], [-7.616, 3.565, 13.897], [-0.919, 2.448, 14.231], [-0.947, 7.631, 14.277], [-6.083, -2.874, 14.304], [-6.005, 2.414, 14.268], [-3.652, 5.031, 14.631], [-3.763, -0.189, 14.599], [-8.67, -0.165, 14.68], [-8.796, 4.987, 14.647], [-2.139, 1.001, 14.944], [-2.064, 6.248, 15.205], [-7.064, 5.966, 15.15], [-6.89, 0.819, 15.097], [-10.201, -1.346, 15.506], [-9.991, 3.578, 15.586], [-4.894, -1.691, 15.406], [-4.907, 3.684, 15.449], [-4.025, 13.832, 17.282], [-2.343, 11.849, 16.956], [-2.636, 9.298, 17.361], [-1.954, 17.126, 17.235], [-6.702, 13.297, 17.359], [-5.249, 11.196, 16.986], [-5.226, 8.625, 17.357], [-4.621, 16.433, 17.316], [-9.379, 12.692, 17.251], [-8.744, 10.221, 17.417], [-7.642, 7.947, 17.277], [-7.485, 5.392, 17.194], [-1.363, 14.564, 17.308], [-9.967, 7.359, 16.825], [-10.236, 4.868, 17.259], [-2.937, 15.58, 19.147], [-2.384, 13.145, 19.189], [-1.558, 10.802, 19.215], [-0.933, 8.35, 19.165], [-5.686, 14.934, 19.169], [-5.043, 12.487, 19.256], [-4.26, 10.127, 19.207], [-3.603, 7.652, 19.183], [-8.359, 14.284, 19.164], [-7.796, 11.827, 19.141], [-6.946, 9.46, 19.187], [-6.307, 7.002, 19.221], [-10.474, 11.12, 19.166], [-9.774, 8.702, 19.248], [-9.083, 6.317, 19.129], [-3.98, 14.067, 21.091], [-3.302, 11.648, 21.091], [-2.623, 9.229, 21.091], [-1.944, 17.177, 21.091], [-6.696, 13.376, 21.091], [-6.018, 10.957, 21.091], [-5.338, 8.538, 21.091], [-4.66, 16.486, 21.091], [-9.412, 12.685, 21.091], [-8.733, 10.266, 21.091], [-8.054, 7.846, 21.091], [-7.375, 5.427, 21.091], [-1.265, 14.758, 21.091], [-10.77, 7.155, 21.091], [-10.091, 4.736, 21.091], [-2.962, 15.622, 22.985], [-2.283, 13.203, 22.985], [-1.604, 10.784, 22.985], [-0.925, 8.365, 22.985], [-5.678, 14.931, 22.985], [-4.999, 12.512, 22.985], [-4.32, 10.093, 22.985], [-3.641, 7.674, 22.985], [-8.394, 14.24, 22.985], [-7.715, 11.821, 22.985], [-7.036, 9.402, 22.985], [-6.357, 6.982, 22.985], [-10.431, 11.13, 22.985], [-9.752, 8.71, 22.985], [-9.073, 6.291, 22.985]]}, "structure_relaxed_by_DFT": {"cell_angstrom": [[0.0, 10.368, 0.0], [-10.185, -5.184, 0.0], [0.0, 0.0, 28.485]], "elements": ["O", "O", "O", "O", "O", "O", "O", "O", "Hf", "Hf", "Hf", "Hf", "Hf", "Hf", "Hf", "Hf", "O", "O", "O", "O", "O", "O", "O", "O", "O", "O", "O", "O", "O", "O", "O", "O", "Hf", "Hf", "Hf", "Hf", "Hf", "Hf", "Hf", "Hf", "O", "O", "O", "O", "O", "O", "O", "O", "O", "O", "O", "O", "O", "O", "O", "O", "Hf", "Hf", "Hf", "Hf", "Hf", "Hf", "Hf", "Hf", "O", "O", "O", "O", "O", "O", "O", "O", "O", "O", "O", "O", "O", "O", "O", "O", "Hf", "Hf", "Hf", "Hf", "Hf", "Hf", "Hf", "Hf", "O", "O", "O", "O", "O", "O", "O", "O", "Rh", "Rh", "Rh", "Rh", "Rh", "Rh", "Rh", "Rh", "Rh", "Rh", "Rh", "Rh", "Rh", "Rh", "Rh", "Rh", "Rh", "Rh", "Rh", "Rh", "Rh", "Rh", "Rh", "Rh", "Rh", "Rh", "Rh", "Rh", "Rh", "Rh", "Rh", "Rh", "Rh", "Rh", "Rh", "Rh", "Rh", "Rh", "Rh", "Rh", "Rh", "Rh", "Rh", "Rh", "Rh", "Rh", "Rh", "Rh", "Rh", "Rh", "Rh", "Rh", "Rh", "Rh", "Rh", "Rh", "Rh", "Rh", "Rh", "Rh"], "positions_angstrom": [[-3.605, 1.514, 5.5], [-3.605, 6.698, 5.5], [-8.697, -3.67, 5.5], [-8.697, 1.514, 5.5], [-1.298, 4.166, 5.854], [-1.298, 9.35, 5.854], [-6.39, -1.018, 5.854], [-6.39, 4.166, 5.854], [-4.824, 0.239, 6.414], [-4.824, 5.422, 6.414], [-9.917, -4.945, 6.414], [-9.917, 0.239, 6.414], [-2.47, 2.762, 6.657], [-2.47, 7.946, 6.657], [-7.562, -2.421, 6.657], [-7.562, 2.762, 6.657], [-0.964, 1.546, 7.155], [-0.964, 6.73, 7.155], [-6.056, 6.73, 7.155], [-6.056, 1.546, 7.155], [-4.054, 3.871, 7.583], [-4.054, -1.313, 7.583], [-9.146, -1.313, 7.583], [-9.146, 3.871, 7.583], [-3.684, 1.202, 8.057], [-3.684, 6.386, 8.057], [-8.776, -3.982, 8.057], [-8.776, 1.202, 8.057], [-1.736, 3.508, 8.587], [-1.736, 8.692, 8.587], [-6.828, -1.676, 8.587], [-6.828, 3.508, 8.587], [-0.063, 2.372, 8.974], [-0.063, 7.555, 8.974], [-5.155, 7.555, 8.974], [-5.155, 2.372, 8.974], [-2.92, 4.947, 9.362], [-2.92, -0.236, 9.362], [-8.012, -0.236, 9.362], [-8.012, 4.947, 9.362], [-1.264, 0.927, 9.732], [-1.264, 6.111, 9.732], [-6.357, 6.111, 9.732], [-6.357, 0.927, 9.732], [-4.505, 3.844, 10.377], [-4.505, -1.34, 10.377], [-9.597, -1.34, 10.377], [-9.597, 3.844, 10.377], [-4.031, 1.33, 10.656], [-4.029, 6.513, 10.676], [-9.123, -3.86, 10.66], [-9.136, 1.321, 10.699], [-2.162, 4.265, 11.218], [-2.157, -0.936, 11.229], [-7.251, -0.932, 11.241], [-7.262, 4.252, 11.246], [-0.504, 0.228, 11.612], [-0.511, 5.4, 11.628], [-5.59, 5.403, 11.611], [-5.591, 0.233, 11.609], [-3.375, 2.829, 12.005], [-3.37, 8.012, 12.026], [-8.464, -2.366, 11.999], [-8.468, 2.819, 12.035], [-1.669, 1.713, 12.32], [-1.684, 6.842, 12.42], [-6.791, 6.835, 12.378], [-6.805, 1.66, 12.372], [-4.898, 3.957, 12.935], [-4.891, -1.219, 12.928], [-9.959, -1.229, 12.929], [-9.993, 3.959, 12.973], [-4.435, 1.324, 13.311], [-4.445, 6.483, 13.364], [-9.522, -3.887, 13.337], [-9.51, 1.312, 13.477], [-2.506, 3.667, 13.814], [-2.5, 8.819, 13.838], [-7.657, -1.676, 13.889], [-7.638, 3.538, 13.883], [-0.916, 2.473, 14.196], [-0.958, 7.624, 14.29], [-6.081, -2.848, 14.271], [-6.02, 2.399, 14.25], [-3.707, 5.013, 14.621], [-3.758, -0.181, 14.589], [-8.667, -0.161, 14.677], [-8.791, 5.004, 14.607], [-2.13, 0.999, 14.858], [-2.081, 6.189, 15.105], [-7.049, 5.951, 15.047], [-6.831, 0.733, 15.019], [-10.237, -1.312, 15.47], [-9.945, 3.566, 15.545], [-4.853, -1.715, 15.351], [-4.974, 3.665, 15.437], [-3.987, 13.875, 17.223], [-2.372, 11.845, 16.838], [-2.642, 9.324, 17.306], [-1.968, 17.149, 17.11], [-6.718, 13.32, 17.275], [-5.447, 11.143, 16.881], [-5.242, 8.576, 17.277], [-4.594, 16.437, 17.256], [-9.397, 12.67, 17.152], [-8.705, 10.26, 17.355], [-7.696, 7.982, 17.224], [-7.46, 5.438, 17.105], [-1.34, 14.587, 17.214], [-9.993, 7.315, 16.717], [-10.208, 4.856, 17.181], [-2.926, 15.59, 19.082], [-2.36, 13.163, 19.111], [-1.559, 10.815, 19.131], [-0.942, 8.367, 19.079], [-5.676, 14.937, 19.084], [-5.037, 12.488, 19.144], [-4.279, 10.134, 19.113], [-3.581, 7.672, 19.095], [-8.361, 14.293, 19.067], [-7.76, 11.847, 19.085], [-6.935, 9.461, 19.117], [-6.294, 7.007, 19.125], [-10.465, 11.136, 19.069], [-9.773, 8.708, 19.142], [-9.074, 6.32, 19.072], [-3.97, 14.078, 21.008], [-3.291, 11.659, 21.008], [-2.612, 9.24, 21.008], [-1.933, 17.188, 21.008], [-6.686, 13.387, 21.008], [-6.007, 10.968, 21.008], [-5.328, 8.548, 21.008], [-4.649, 16.497, 21.008], [-9.402, 12.696, 21.008], [-8.723, 10.276, 21.008], [-8.044, 7.857, 21.008], [-7.365, 5.438, 21.008], [-1.254, 14.769, 21.008], [-10.76, 7.166, 21.008], [-10.081, 4.747, 21.008], [-2.951, 15.633, 22.902], [-2.272, 13.214, 22.902], [-1.594, 10.795, 22.902], [-0.914, 8.376, 22.902], [-5.667, 14.942, 22.902], [-4.988, 12.523, 22.902], [-4.309, 10.104, 22.902], [-3.63, 7.684, 22.902], [-8.383, 14.251, 22.902], [-7.704, 11.832, 22.902], [-7.025, 9.412, 22.902], [-6.346, 6.993, 22.902], [-10.42, 11.14, 22.902], [-9.741, 8.721, 22.902], [-9.062, 6.302, 22.902]]}, "run_times": ["search of a film's placings with PET-MAD (156 atoms): 163 s on 16 vCPUs (AMD EPYC).", "r²SCAN+rVV10 relaxation of a slab, 5 runs (60 to 156 atoms): 56 to 1,144 s each on 16 vCPUs (AMD EPYC, Intel Xeon).", "r²SCAN+rVV10 levels of a slab (156 atoms): 170 s on 16 vCPUs (AMD EPYC)."]}